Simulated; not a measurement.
{"formula": "Na2LiTlCl6", "space_group": "R3", "property": "band gap", "method": {"name": "HSE06, without phonons or spin–orbit coupling, but for the values that name the coupling", "program": "dft", "known_error": "In our tests on 150 semiconductors to which it gave 1 to 4 eV, HSE06 missed the measured gap by 0.3 eV on average, and was up to about 1 eV too narrow in ionic ones."}, "notes": ["HSE06's band edges were sought on its k-mesh, at points where the ground state's bands lie at or near their edges, and where its own levels pointed to a narrower gap. So a place that symmetry doesn't fix is usually taken from those bands, and is only rough.", "The change that spin–orbit coupling makes to the gap is from HSE06 made self-consistent with it.", "Coordinates of k are in the reciprocal axes of the conventional cell."], "structure": {"cell": {"a": 6.607, "c": 19.623}, "sites": [["Na", "3a", 0, 0, 0], ["Na", "3a", 0, 0, 0.4966], ["Li", "3a", 0, 0, 0.6737], ["Tl", "3a", 0, 0, 0.319], ["Cl", "9b", 0.0081, 0.6455, 0.069], ["Cl", "9b", 0.0115, 0.341, 0.2522]], "relaxed_in": "r²SCAN+rVV10", "starting_structure": "a calculated one from the Alexandria database"}, "values": {"band_gap_eV": 3.83, "gap_type": "indirect", "valence_top_at": "near k = (0.29, −0.14, 0.2)", "conduction_bottom_at": "Γ", "least_direct_gap_eV": 3.87, "least_direct_gap_at": "Γ", "band_gap_with_spin_orbit_eV": 3.83, "gap_type_with_spin_orbit": "indirect, but nearly direct", "least_direct_gap_with_spin_orbit_eV": 3.85}, "ground_state": {"method": "r²SCAN+rVV10", "program": "dft", "energy_above_hull_meV_per_atom": 9, "band_gap_eV": 3.03, "band_gap_with_spin_orbit_eV": 3.03, "magnetic_order": "none"}, "notes_on_the_results": {"notes": ["At their nearest, the two edges' k-points lie 0.28 Å⁻¹ apart."]}, "run_times": {"this_property": ["HSE06 single point with band energies, 2 runs (10 atoms): 12 s (16 k-points, bands at 1 k-point) and 29 s (25 k-points, bands at 7 k-points) on 16 vCPUs (Intel Xeon).", "HSE06+SOC single point with band energies (10 atoms, 16 k-points, bands at 1 k-point): 37 s on 16 vCPUs (AMD EPYC).", "Together these used 21 vCPU-minutes."]}}